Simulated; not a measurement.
{"material": "amorphous La₂O₃", "defect": "interstitial Au", "method": "These results are calculated by density functional theory, in the hybrid HSE06 unless a key names another functional. The film is modelled by 6 periodic cells, with no surface, which were chosen from 9 for a low energy and a wide gap. First the learned potential PET-MAD-S 1.6 quenched them from the melt at about 400 K/ps, with springs to keep hot anions from pairing. r²SCAN then aged each by keeping whichever of over 100 local disturbances lowered it, and r²SCAN+rVV10 relaxed it to zero stress. Plain r²SCAN then relaxed its atoms once more. Each site is a random hollow of a cell. The film only relaxes about the defect, and isn't melted or annealed with it, so an impurity that was there during growth may be bonded otherwise. The search can move the defect by a bond or more, and to another place at each charge. Our plane-wave PAW DFT code relaxed each charge at fixed volume and spin, first in r²SCAN (500 eV) from distorted starts and from the neighbouring charges' structures, and then in HSE06 (450 eV) from the best of those, at Γ. Spin–orbit coupling and zero-point motion are left out. Charged cells have Kumagai and Oba's correction, and vertical levels that of Gake et al., both in our own code, with the film's dielectric constants from perturbation theory in r²SCAN, at Γ in one to three of its cells.", "known_error": "In our tests, mostly on vacancies, H and main-group guests in oxides and nitrides, a site's thermodynamic level in HSE06 moved by 0.05 eV in VASP at the same structures (root mean square), by 0.2 in a cell four times as large, and by 0.2 with 60% more starts, which moved a mean of six sites by 0.1. Most hardly moved, and a few by 1 eV or more. Those starts moved HSE06's vertical levels by 0.4 eV, and formation energies in both HSE06 and r²SCAN by 0.2, apart from two sites in Si₃N₄. Where we compared them, HSE06's gaps of such cells lay from about 1.5 eV under measured ones (SiO₂ and AlN) to about 1 over (Nb₂O₅), so whether a level near an edge is in a real film's gap isn't settled.", "check_against_measurements": "In HSE06, eleven vertical levels in amorphous oxides were 0.9 eV from measured absorption, photoemission and detrapping energies (root mean square), which misses our bar of 0.6, though an absorption also has the attraction that these leave out. The error in a change was 1.2 eV, against 2.1 for predicting none. HSE06's thermodynamic levels in two silicate glasses failed against redox potentials in melts: under 80% of pairs were in order, and changes were worse than predicting none. A melt compensates each charge and these cells don't, and the errors follow the defect's charge, by about 1 eV for each unit.", "definitions": "A level is the Fermi level at which two relaxed charges are equal in energy, whatever barrier lies between them. A vertical level keeps the atoms of its first charge, and has no attraction between electron and hole. Each method's edges are its own highest filled and lowest empty levels of the same cell with nothing added. They can be tail states, and they and the film's own traps can lie on the miscoordinated atoms that a fast quench leaves. U is the level at which a charge gains an electron less that at which it loses one. It is given only at sites where every carrier is on or beside the defect, and the spin on the Au changes in both steps with no bond between anions made or broken, so its mean needn't be the difference of the mean levels. A carrier counts as spread if under about half of it lies in a sphere of 15 atoms' volume. So small a cell can't hold a shallow, hydrogen-like state. A state with no unpaired electron is spin-restricted. Each method has its own state of each charge, which is the lowest that it found, except that one with a spread carrier has to be 0.7 eV lower to count, and one with a carrier trapped elsewhere 0.5 eV. Charges that weren't tried can be lower, as the film itself can trap further carriers. A bond is any contact within 0.45 Å of the covalent radii's sum that no third atom bridges at over 80°. Formation energies have the Fermi level at the method's own valence edge, and exchange atoms with fcc Au. They leave out what the glass itself gained, where undoing the defect shows a gain. If the Au held all the change, its formal valence would be the charge. An atom's spin or share is that in its Voronoi cell.", "charges_tried": ["+3", "+2", "+1", "0", "−1"], "site": "3 of 6", "place_angstrom": [6.39, 7.13, 9.55], "the_host_cells_atoms_by_number_of_bonds_in_r2scan": {"La": {"5": 4, "6": 26, "7": 11, "8": 1}, "O": {"3": 3, "4": 49, "5": 10, "6": 1}}, "structure_before_relaxing_made_from_the_r2scan_host": {"lattice_angstrom": [[12.016, 0.162, -0.108], [0.164, 12.496, -0.089], [-0.107, -0.09, 12.37]], "positions_angstrom": {"La1": [8.09, 1.04, 2.44], "La2": [10.42, 8.41, 5.29], "La3": [-0.1, 2.39, 2.33], "La4": [3.98, 11.62, 10.92], "La5": [6.99, 3.82, 8.95], "La6": [6.84, 1.63, 11.67], "La7": [10.46, 0.33, 5.22], "La8": [6.87, 6.96, 11.58], "La9": [8.24, 8.17, 2.29], "La10": [6.95, 2.65, 5.37], "La11": [9.88, 7.03, 9.17], "La12": [1.73, 8.96, 7.64], "La13": [0.61, 5.46, 6.5], "La14": [4.09, 5.59, 7.23], "La15": [5.44, 10.59, 2.0], "La16": [4.31, 4.54, 11.42], "La17": [10.5, 10.83, 1.85], "La18": [5.06, 8.24, 4.88], "La19": [2.74, 5.06, 3.24], "La20": [1.53, 2.1, 5.25], "La21": [10.28, 0.56, 11.14], "La22": [1.36, 2.12, 11.33], "La23": [0.82, 9.83, 11.17], "La24": [10.09, 4.97, 3.71], "La25": [1.81, 8.53, 3.94], "La26": [10.39, 3.1, 8.25], "La27": [7.29, 0.26, 8.06], "La28": [10.23, 10.38, 8.37], "La29": [7.69, 10.49, 11.68], "La30": [0.91, -0.04, 8.38], "La31": [6.61, 9.13, 8.41], "La32": [4.17, 1.62, 1.96], "La33": [3.94, 2.12, 8.11], "La34": [3.46, 7.8, 0.71], "La35": [1.84, 11.6, 1.88], "La36": [6.62, 4.45, 1.97], "La37": [7.77, 6.21, 6.21], "La38": [7.89, 10.69, 4.97], "La39": [4.38, 11.75, 5.57], "La40": [9.56, 4.2, 12.11], "La41": [11.58, 7.22, 1.03], "La42": [1.01, 6.06, 10.17], "O43": [9.82, 9.05, 0.65], "O44": [1.26, 7.61, 11.94], "O45": [11.86, 8.51, 9.18], "O46": [8.92, 2.59, 10.29], "O47": [5.72, 7.41, 7.06], "O48": [6.34, 10.86, 6.94], "O49": [0.58, 9.56, 2.28], "O50": [10.22, 6.06, 5.81], "O51": [6.15, 2.35, 3.12], "O52": [3.91, 8.79, 2.81], "O53": [0.32, 0.38, 3.64], "O54": [2.62, 3.73, 6.58], "O55": [11.26, 2.4, 12.38], "O56": [11.62, 11.53, 9.78], "O57": [3.37, 6.47, 4.98], "O58": [8.02, 0.51, 4.67], "O59": [4.53, 4.22, 9.1], "O60": [2.13, 6.62, 8.14], "O61": [2.72, 0.95, 9.76], "O62": [5.93, 1.59, 9.54], "O63": [8.09, 8.43, 10.17], "O64": [5.25, 2.86, 0.33], "O65": [6.81, 4.64, 11.18], "O66": [5.87, 10.48, 10.16], "O67": [5.72, 10.38, 4.26], "O68": [11.59, 5.16, 8.44], "O69": [8.32, 2.35, 7.31], "O70": [7.88, 10.73, 2.4], "O71": [11.08, 4.86, 1.6], "O72": [0.34, 4.13, 4.52], "O73": [11.8, 1.82, 9.55], "O74": [8.12, 6.11, 1.14], "O75": [1.67, 6.81, 2.33], "O76": [3.26, 9.58, 5.79], "O77": [7.74, 4.77, 4.2], "O78": [6.17, 4.46, 6.73], "O79": [0.59, 7.74, 5.82], "O80": [8.89, 12.37, 12.69], "O81": [10.71, 6.13, 11.22], "O82": [5.46, 1.21, 6.56], "O83": [3.86, 12.18, 3.16], "O84": [8.54, 5.4, 8.36], "O85": [1.99, 4.29, 11.29], "O86": [2.57, 0.61, 6.73], "O87": [9.27, 11.73, 6.82], "O88": [14.35, 10.63, 9.37], "O89": [2.57, 0.74, 0.43], "O90": [5.75, -0.14, 0.42], "O91": [3.02, 10.16, 12.54], "O92": [4.43, 5.47, 1.65], "O93": [7.6, 8.12, 4.58], "O94": [12.02, 11.83, 0.25], "O95": [8.65, 11.66, 9.81], "O96": [4.6, 6.82, 11.29], "O97": [10.21, 10.54, 4.2], "O98": [9.96, 2.22, 3.42], "O99": [6.44, 8.77, 0.72], "O100": [10.35, 7.37, 3.17], "O101": [0.09, 10.6, 7.09], "O102": [2.34, 2.74, 2.95], "O103": [8.15, 2.97, 0.99], "O104": [11.69, 1.76, 6.62], "O105": [8.92, 8.48, 7.31], "Au106": [6.39, 7.13, 9.55]}}, "gap_in_hse06_ev": 4.67, "gap_in_r2scan_ev": 3.67, "levels": [{"charges": "+3/+2", "above_valence_edge_in_hse06_ev": 1.39, "below_conduction_edge_in_hse06_ev": 3.28, "above_valence_edge_in_r2scan_ev": 0.7}, {"charges": "+2/+1", "above_valence_edge_in_hse06_ev": 0.72, "below_conduction_edge_in_hse06_ev": 3.95, "above_valence_edge_in_r2scan_ev": 0.09}, {"charges": "+1/0", "above_valence_edge_in_hse06_ev": 3.34, "below_conduction_edge_in_hse06_ev": 1.32, "above_valence_edge_in_r2scan_ev": 2.63}, {"charges": "0/−1", "above_valence_edge_in_hse06_ev": 1.51, "below_conduction_edge_in_hse06_ev": 3.15, "above_valence_edge_in_r2scan_ev": 0.82}, {"charges": "+3/+1", "above_valence_edge_in_hse06_ev": 1.05, "below_conduction_edge_in_hse06_ev": 3.61, "above_valence_edge_in_r2scan_ev": 0.4}, {"charges": "+1/−1", "above_valence_edge_in_hse06_ev": 2.43, "below_conduction_edge_in_hse06_ev": 2.24, "above_valence_edge_in_r2scan_ev": 1.72}], "vertical_levels": [{"from_charge": "+3", "to_charge": "+2", "above_valence_edge_in_hse06_ev": 3.61, "below_conduction_edge_in_hse06_ev": 1.06}, {"from_charge": "+2", "to_charge": "+3", "above_valence_edge_in_hse06_ev": -0.48, "below_conduction_edge_in_hse06_ev": 5.14, "notes_on_hse06": ["Here it lies within the valence band."]}, {"from_charge": "+2", "to_charge": "+1", "above_valence_edge_in_hse06_ev": 2.21, "below_conduction_edge_in_hse06_ev": 2.45}, {"from_charge": "0", "to_charge": "+1", "above_valence_edge_in_hse06_ev": 0.92, "below_conduction_edge_in_hse06_ev": 3.75}, {"from_charge": "0", "to_charge": "−1", "above_valence_edge_in_hse06_ev": 3.37, "below_conduction_edge_in_hse06_ev": 1.3}, {"from_charge": "−1", "to_charge": "0", "above_valence_edge_in_hse06_ev": 0.08, "below_conduction_edge_in_hse06_ev": 4.58}], "u_by_charge_in_hse06_ev": {"+2": -0.67, "+1": 2.63, "0": -1.83}, "states_in_hse06": [{"charge": "+3", "unpaired_electrons": 0, "carriers": "on or beside the defect", "lowest_of_the_charges_tried_at_fermi_levels": "below 1.05 eV", "formation_energy_in_r2scan_ev": -1.77, "correction_included_in_hse06_ev": 1.11, "bonds_of_the_added_Au": "O at 1.99, O at 2.00, O at 2.02, O at 2.04 Å", "other_minima": [{"uncorrected_energy_over_this_in_hse06_ev": 0.62, "unpaired_electrons": 2, "carriers": "some trapped elsewhere in the film"}], "unpaired_electrons_tried_in_either_method": [0, 2], "starts": {"HSE06": 3, "r²SCAN": 30}, "largest_force_ev_per_angstrom": 0.017, "relaxed_positions_of_atoms_that_moved_over_0.15_angstrom": {"La4": [3.96, 11.73, 11.08], "La23": [0.68, 9.77, 11.23], "La29": [7.8, 10.48, 11.8], "La34": [3.68, 7.74, 0.94], "La41": [11.46, 7.15, 1.15], "O44": [2.07, 7.73, 11.33], "O66": [5.28, 9.74, 10.06], "O75": [1.7, 6.84, 2.17], "O88": [14.55, 10.26, 9.63], "O90": [5.89, -0.35, 0.13], "O91": [3.18, 10.28, 12.76], "O95": [8.51, 11.62, 9.87], "O96": [4.69, 7.02, 11.11], "O99": [6.3, 8.62, 0.87], "Au106": [3.68, 8.6, 10.42]}}, {"charge": "+2", "unpaired_electrons": 1, "carriers": "on or beside the defect", "formation_energy_in_r2scan_ev": -1.07, "correction_included_in_hse06_ev": 0.63, "bonds_of_the_added_Au": "O at 2.02, O at 2.05, O at 2.25 Å", "atoms_with_most_spin": [{"atom": "O66", "spin": 0.42, "from_the_added_atom_angstrom": 2.2, "bonds": "Au at 2.25, La at 2.43, La at 2.49, La at 2.67 Å"}, {"atom": "Au106", "spin": 0.38}], "other_minima": [{"uncorrected_energy_over_this_in_hse06_ev": -0.35, "unpaired_electrons": 1, "carriers": "some trapped elsewhere in the film"}], "unpaired_electrons_tried_in_either_method": [1], "starts": {"HSE06": 4, "r²SCAN": 32}, "largest_force_ev_per_angstrom": 0.011, "relaxed_positions_of_atoms_that_moved_over_0.15_angstrom": {"La4": [3.95, 11.76, 11.07], "La31": [6.74, 9.08, 8.32], "O66": [5.58, 10.08, 10.21], "O88": [14.65, 10.31, 9.46], "O90": [5.79, -0.26, 0.24], "O95": [8.54, 11.55, 9.8], "O96": [4.57, 6.98, 11.1], "Au106": [3.86, 8.63, 10.19]}}, {"charge": "+1", "unpaired_electrons": 0, "carriers": "on or beside the defect", "lowest_of_the_charges_tried_at_fermi_levels": "above 1.05 eV and below 2.43 eV", "formation_energy_in_r2scan_ev": -0.98, "correction_included_in_hse06_ev": 0.29, "bonds_of_the_added_Au": "O at 2.00, O at 2.03, La at 3.55, La at 3.62 Å", "unpaired_electrons_tried_in_either_method": [0, 2], "starts": {"HSE06": 3, "r²SCAN": 28}, "largest_force_ev_per_angstrom": 0.028, "relaxed_positions_of_atoms_that_moved_over_0.15_angstrom": {"La1": [8.25, 1.19, 2.42], "La3": [0.12, 2.43, 2.27], "La4": [4.17, 11.6, 10.83], "La34": [3.41, 7.73, 0.85], "O56": [11.82, 11.52, 9.76], "O58": [8.16, 0.57, 4.63], "O66": [6.06, 10.66, 9.99], "O88": [14.71, 10.23, 9.37], "O89": [2.06, 1.25, 0.92], "O91": [2.99, 10.39, 12.54], "O95": [8.83, 11.63, 9.8], "O96": [4.54, 6.9, 11.12], "O98": [10.1, 2.29, 3.3], "O102": [2.61, 2.85, 3.26], "Au106": [3.72, 8.44, 10.13]}}, {"charge": "0", "unpaired_electrons": 1, "carriers": "on or beside the defect", "formation_energy_in_r2scan_ev": 1.65, "bonds_of_the_added_Au": "O at 2.11, La at 3.16, La at 3.35, La at 3.45 Å", "atoms_with_most_spin": [{"atom": "Au106", "spin": 0.51}, {"atom": "O96", "spin": 0.17, "from_the_added_atom_angstrom": 2.1, "bonds": "Au at 2.11, La at 2.34, La at 2.37, La at 2.38 Å"}], "other_minima": [{"uncorrected_energy_over_this_in_hse06_ev": 0.64, "unpaired_electrons": 1, "carriers": "some trapped elsewhere in the film"}], "unpaired_electrons_tried_in_either_method": [1], "starts": {"HSE06": 4, "r²SCAN": 19}, "largest_force_ev_per_angstrom": 0.027, "relaxed_positions_of_atoms_that_moved_over_0.15_angstrom": {"La1": [8.36, 1.24, 2.44], "La3": [0.16, 2.46, 2.27], "La4": [4.13, 11.48, 10.69], "La7": [10.65, 0.04, 5.38], "La27": [7.23, 0.12, 8.13], "La31": [6.71, 9.05, 8.26], "La32": [4.15, 1.69, 2.11], "La38": [7.88, 10.8, 4.86], "O47": [5.81, 7.32, 6.92], "O48": [6.3, 10.78, 6.82], "O58": [8.33, 0.58, 4.63], "O66": [6.08, 10.7, 9.85], "O69": [8.27, 2.26, 7.42], "O87": [9.19, 11.6, 6.82], "O89": [2.09, 1.26, 0.94], "O90": [5.73, -0.31, 0.18], "O98": [10.12, 2.5, 3.15], "O101": [0.04, 10.77, 7.01], "O102": [2.6, 2.84, 3.32], "Au106": [4.11, 8.0, 9.74]}}, {"charge": "−1", "unpaired_electrons": 0, "carriers": "on or beside the defect", "lowest_of_the_charges_tried_at_fermi_levels": "above 2.43 eV", "formation_energy_in_r2scan_ev": 2.47, "correction_included_in_hse06_ev": -0.21, "bonds_of_the_added_Au": "La at 3.26, La at 3.29, La at 3.31, La at 3.42, La at 3.51 Å", "unpaired_electrons_tried_in_either_method": [0], "starts": {"HSE06": 1, "r²SCAN": 21}, "largest_force_ev_per_angstrom": 0.011, "relaxed_positions_of_atoms_that_moved_over_0.15_angstrom": {"La1": [8.38, 1.16, 2.47], "La3": [0.03, 2.31, 2.27], "La4": [4.15, 11.51, 10.68], "La7": [10.6, -0.02, 5.39], "La8": [6.87, 6.9, 11.76], "La13": [0.48, 5.57, 6.62], "La15": [5.49, 10.73, 1.94], "La19": [2.53, 5.03, 3.58], "La20": [1.37, 2.24, 5.5], "La27": [7.2, 0.07, 8.14], "La31": [6.67, 9.01, 8.32], "La32": [4.08, 1.94, 2.25], "O47": [5.74, 7.33, 6.92], "O48": [6.27, 10.74, 6.84], "O51": [6.37, 2.09, 3.1], "O53": [-0.07, 0.07, 3.35], "O57": [3.33, 6.61, 5.07], "O58": [8.34, 0.54, 4.7], "O64": [5.12, 2.78, 0.28], "O66": [6.06, 10.7, 9.81], "O69": [8.24, 2.22, 7.43], "O72": [0.33, 4.28, 4.69], "O87": [9.16, 11.53, 6.82], "O89": [2.14, 1.23, 0.9], "O90": [5.81, -0.35, 0.1], "O91": [3.03, 10.3, 12.44], "O92": [4.44, 4.23, 2.83], "O94": [12.08, 11.74, 0.14], "O96": [4.9, 6.15, 12.87], "O97": [10.16, 10.39, 4.17], "O98": [10.07, 2.55, 3.3], "O99": [6.52, 8.95, 0.64], "O101": [0.03, 10.73, 7.02], "O102": [2.15, 2.65, 3.37], "O104": [11.59, 1.67, 6.72], "Au106": [4.21, 7.67, 9.98]}}]}